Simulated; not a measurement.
{"formula": "SrUO3", "space_group": "Pnma", "property": "magnetic ground state among collinear orders", "method": {"name": "r²SCAN+U (U = 1 eV on uranium)", "program": "dft", "known_error": "On oxides and halides of Ce and uranium we have tested it on only two measured magnets, which are too few to give its error."}, "notes": ["The moments are spins alone, and a site's is that within a sphere whose radius is about 0.4 of its atom's shortest bond.", "A label such as O2 counts that element's sites, in the structure's order.", "The values with spin–orbit coupling rest on a further run, with no atom moved and the spins started along c. All the others leave it out. A small change in an actinide's spin doesn't show that the coupling matters little.", "The moments on uranium are the spins alone, without the orbital moment, which opposes the spin and is usually as large or larger. The real moments on uranium, and their order, may be quite different, or they may vanish.", "In our tests on UO₂, CeO₂ and CeF₃, the gap in r²SCAN+U was about 1 to 3 eV too narrow (against the measured gaps in Chen and Kaltsoyannis, J. Phys. Chem. C 126, 11426, 2022; Lukens et al., Chemical Science, 2023; and Itoh et al., Journal of Luminescence, 2009)."], "caution": "Some of these results are doubtful; see the notes after them.", "structure": {"cell": {"a": 6.229, "b": 8.629, "c": 6.007}, "sites": [["Sr", "4c", 0.0478, 0.25, 0.4874], ["U", "4a", 0, 0, 0], ["O", "4c", 0.4472, 0.25, 0.6098], ["O", "8d", 0.1998, 0.5586, 0.7019]], "relaxed_in": "r²SCAN+U (U = 1 eV on uranium)", "starting_structure": "a calculated one from the Alexandria database"}, "values": {"magnetic_order": "ferromagnetic", "kind_of_order_is_decided_in_this_method": true, "net_moment_μB_per_formula_unit": 2.0, "magnetisation_T": 0.29, "site_moments_μB": {"U": 1.66, "O2": -0.03}, "with_spin_orbit": {"sizes_of_spin_moments_μB": {"U": 1.56}, "net_spin_moment_μB_per_formula_unit": 1.9}, "without_it_on_the_same_k_points": {"sizes_of_spin_moments_μB": {"U": 1.66}, "net_spin_moment_μB_per_formula_unit": 2.0}, "list_of_orders": [{"order": "parallel spins", "energy_meV_per_magnetic_atom": 0}, {"order": "spins opposed in 1/3 of the U–U pairs at 4.32 Å, all at 6.01 Å and all at 6.23 Å", "energy_meV_per_magnetic_atom": 0.8}, {"order": "spins opposed in 1/3 of the U–U pairs at 4.32 Å, all at 6.01 Å and none at 6.23 Å", "energy_meV_per_magnetic_atom": 0.8}, {"order": "spins opposed in 1/3 of the U–U pairs at 4.32 Å, none at 6.01 Å and all at 6.23 Å", "energy_meV_per_magnetic_atom": 1.0}, {"order": "spins opposed in all of the U–U pairs at 4.32 Å, none at 6.01 Å and none at 6.23 Å", "energy_meV_per_magnetic_atom": 4.5}]}, "ground_state": {"method": "r²SCAN+U", "program": "dft", "energy_above_hull_meV_per_atom": 23}, "notes_on_the_results": {"notes": ["By their coarse meshes of k-points, the list's energies can be several meV off.", "The pairs that O bridges at over 140° are U–O–U at 4.32 Å (142 to 146°).", "This is the lowest state found from 18 collinear starts. The list's distances and energies, per U, are from rougher runs with fewer k-points, on the structure relaxed from parallel spins. With the two compared states relaxed and with the full k-points, the best other state lies 27 meV per U higher. The list leaves out further states, from +1.3 up.", "The electrons with a U may settle in several states, and this is the lowest that a search found in this cell."]}}